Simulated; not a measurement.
{"formula": "Pd6PtAl", "space_group": "P4/mmm", "property": "relaxed structure and formation energy", "method": {"name": "r²SCAN", "program": "dft", "known_error": "On alloys and other crystals with few anions or none in our tests, it missed measured formation enthalpies by 0.05 eV per atom and volumes by 1.5% on average. Its competing phases and elements may have used any of our builds. Put on one zero, their energies agreed within 0.13 meV per atom in nine of ten, but about one magnetic run in fifty ended in another state."}, "notes": ["The values with spin–orbit coupling rest on a further run, with no atom moved. All the others leave it out.", "The hull is built from a list of measured and predicted phases of these elements, in the same method. Most of those were relaxed by a learned potential and then loosely by DFT, which in a few left the potential's cell as it was.", "In our tests the cohesive energies of 22 transition metals missed by 0.4 eV per atom on average, and a compound carries its elements' errors in proportion.", "The states at the Fermi level are averaged over about 0.1 eV.", "A label such as Pd1 counts that element's sites, in the structure's order.", "The formation energy is relative to fcc Pd (ferromagnetic in r²SCAN, unlike the real metal; the moments lower that metal by about 10 meV per Pd atom), fcc Pt and fcc Al.", "Our list of phases has no other structure of this formula, so none was compared."], "values": {"formation_energy_eV_per_atom": -0.325, "energy_above_hull_meV_per_atom": 33, "cohesive_energy_eV_per_atom": 4.56, "band_gap_eV": 0.0, "states_at_fermi_level_per_eV_per_atom": 1.16, "unenhanced_sommerfeld_coefficient_mJ_per_K2_per_mol_of_atoms": 2.74, "density_g_per_cm3": 12.11, "volume_Å3_per_atom": 14.75, "magnetic_order": "none", "formation_energy_with_spin_orbit_eV_per_atom": -0.326, "band_gap_with_spin_orbit_eV": 0.0, "states_at_fermi_level_with_spin_orbit_per_eV_per_atom": 1.22, "dimensions_of_bonding": 3, "is_polar": false, "nearest_neighbours_Å": {"Pd–Pd": 2.7, "Pd–Al": 2.73, "Pd–Pt": 2.75}, "neighbours": {"Pd1": "2 Pt at 2.75 Å, 2 Al at 2.75 Å and 8 Pd at 2.75 Å [cuboctahedron]", "Pd2": "8 Pd (2 at 2.70, 4 at 2.75 and 2 at 2.80 Å), 2 Al at 2.73 Å and 2 Pt at 2.78 Å [cuboctahedron]", "Pt": "12 Pd (4 at 2.75 and 8 at 2.78 Å) [cuboctahedron]", "Al": "12 Pd (8 at 2.73 and 4 at 2.75 Å) [cuboctahedron]"}, "shortest_distances_of_other_pairs_Å": {"Pt–Al": 3.89, "Pt–Pt": 3.9, "Al–Al": 3.9}, "lowest_mixture_of_other_formulas": [{"formula": "Pd5Al", "space_group": "Pnma", "share_of_atoms": 0.667, "formation_energy_eV_per_atom": -0.463, "structure_is_from": "the Materials Project"}, {"formula": "Pd3Pt", "space_group": "Cmmm", "share_of_atoms": 0.222, "formation_energy_eV_per_atom": -0.026, "structure_is_by_analogy": true}, {"formula": "Pd2Pt5Al", "space_group": "I4/mmm", "share_of_atoms": 0.111, "formation_energy_eV_per_atom": -0.395, "structure_is_by_analogy": true}], "energy_above_that_mixture_meV_per_atom": 33}, "structure": {"cell": {"a": 5.503, "c": 3.897}, "sites": [["Pd", "2e", 0, 0.5, 0.5], ["Pd", "4j", 0.2543, 0.2543, 0], ["Pt", "1b", 0, 0, 0.5], ["Al", "1d", 0.5, 0.5, 0.5]], "relaxed_in": "r²SCAN", "before_relaxation": {"source": "a calculated one from the Alexandria database", "space_group": "Cmmm", "cell": {"a": 7.485, "b": 8.166, "c": 3.985}, "sites": [["Pd", "4e", 0.25, 0.25, 0], ["Pd", "4h", 0.2799, 0, 0.5], ["Pd", "4j", 0, 0.2303, 0.5], ["Pt", "2a", 0, 0, 0], ["Al", "2b", 0.5, 0, 0]]}}, "notes_on_the_results": {"notes": ["DFT reaches this structure both by itself and after a learned potential has taken the relaxation's first steps. No distortion of lower symmetry was looked for, except any that an order of spins or orbitals brings, so the crystal may be unstable against one.", "The crystal's relaxation began in space group Cmmm with 8 atoms in the primitive cell, and ended within 0.03 Å of the higher symmetry of space group P4/mmm.", "No lower state came from starting with parallel or opposed spins."]}, "run_times": {"relaxation_and_ground_state": ["The learned potential PET-MAD, first guess at the structure, which DFT may not use (8 atoms): 13 s on 4 vCPUs (Intel Xeon).", "r²SCAN single point, 14 runs (8 atoms): from 10 s (300 k-points, light settings) to 33 s (300 k-points, spin-polarised, light settings) on 4 vCPUs, summing to 4.0 min.", "r²SCAN single point, 3 runs (16 atoms, 150 k-points, spin-polarised, light settings): 10 to 19 s each on 16 vCPUs (AMD EPYC), summing to 44 s.", "r²SCAN relaxation, 5 runs (8 atoms): from 6 s (300 k-points, 3 steps) to 13 s (300 k-points, 8 steps) on 16 vCPUs (AMD EPYC), summing to 50 s.", "r²SCAN relaxation (8 atoms, 128 k-points, 5 steps): 12 s on 4 vCPUs (AMD EPYC).", "r²SCAN single point with band energies (8 atoms, 350 k-points, bands at 283 k-points): 8 s on 16 vCPUs (AMD EPYC).", "r²SCAN single point with density of states (8 atoms, 192 k-points, 1,536-point k-mesh for the density of states): 12 s on 16 vCPUs (AMD EPYC).", "r²SCAN+SOC single point with density of states (8 atoms, 192 k-points, 1,536-point k-mesh for the density of states): 31 s on 16 vCPUs (AMD EPYC).", "Together these used 56 vCPU-minutes."]}}